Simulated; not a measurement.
{"material": "amorphous SiO₂/largely crystalline HfO₂ with an oxide layer of 75% Gd and 25% Ra", "family": "dipole layers between amorphous silica and largely crystalline hafnia", "design": {"dopant": "Gd", "codopant": "Ra", "share": 25}, "added_cations_1e14_per_cm2": {"Gd": 5.44, "Ra": 1.81}, "method": "Learned potentials made this structure. NEP89 quenched the two films, and PET-MAD relaxed them, and then, with every mass set to 25 u, melted the middle of the stack at 5000 K, held it at 3200 K for 4.5 ps, cooled it to 1400 K in 9 ps and then to 100 K, and relaxed it. r²SCAN in VASP at 420 eV (PAW, Γ point, dipole correction) then relaxed it for up to 12 steps, towards 0.12 eV/Å. Atoms tagged 0 stayed where the potentials put them, and those tagged 2 moved as one body. A threshold shift is the vacuum step of a blank, which is the same stack with a layer of HfO₂, less this stack's. The learned potential is poor for open 4f shells, so it melted Y in place of Gd, and only the DFT relaxation tells the two apart. There Gd is trivalent, with its 4f electrons held in the core, so their levels are left out of the gap. Our DFT code has no PAW file of Eu, Gd or Yb with 4f in the core, so VASP calculated these cells. The undoped ones are our DFT code's.", "check_against_measurements": "This method missed its check: for six elements, differences between mean shifts were 0.32 V off, where 0.25 was allowed and predicting no change gives 0.44. That supports a large change's direction, and not its size. The other quantities are unchecked. Measured with Gd alone, in other stacks: about −0.35 V from a cap of unknown dose, though +0.11 V without the gate's silicon overlayer (Caraveo-Frescas et al., Applied Physics Letters, 2012). No measured shift was compared for Ra.", "limits": "There is no silicon channel, gate metal or fixed charge, and the layer was put at the interface by hand. The potentials have no explicit long-range electrostatics. PET-MAD's energies favour large dipoles more than r²SCAN's do, so it probably exaggerates differences between layers. The slab's free faces can set its gap. The melt's height is fixed by an assumed volume for each oxide, which the added thickness mostly repeats.", "note": "This is one small glass. Its step scatters from glass to glass by 0.6 to 1.2 V, depending on the layer, so only the mean of many is a prediction. A state's shares are of its weight inside VASP's PAW spheres, and another division would give other shares.", "zero_of_the_shifts": "The blank only adds HfO₂ to HfO₂, which should shift nothing, yet its vacuum step lies 0.26 ± 0.05 V from that of the stack with no layer, for an unknown cause. So the zero of these shifts is unsure by about that much, and those from the blank were mostly more negative than the measured ones.", "threshold_shift_of_all_cells_V": {"mean": -0.665, "standard_error": 0.073, "cells": 128, "mean_from_the_stack_with_no_layer": -0.4}, "r2SCAN": {"vacuum_step_hafnia_less_silica_eV": -0.984, "slab_gap_eV": 4.321, "highest_filled_state_shares": {"O": 0.92, "Si": 0.0, "Hf": 0.05, "Ra": 0.01, "Gd": 0.02}, "lowest_empty_state_shares": {"O": 0.14, "Si": 0.0, "Hf": 0.86, "Ra": 0.0, "Gd": 0.0}, "threshold_shift_V": -0.355, "largest_force_left_eV_per_angstrom": 0.161, "dopants": {"Gd": {"effective_coordination_number": 4.68, "oxygen_bond_angstrom": 2.247, "share_of_its_oxygens_on_Si": 0.37, "share_of_its_oxygens_on_Hf": 0.56}, "Ra": {"effective_coordination_number": 5.49, "oxygen_bond_angstrom": 2.773, "share_of_its_oxygens_on_Si": 0.17, "share_of_its_oxygens_on_Hf": 0.67}}, "Si_O_Si_bridges": 44, "oxygens_on_one_Si": 8, "O_O_bonds": 0}, "structure_from_the_learned_potentials": {"cell_angstrom": [10.5, 10.5, 30.0], "elements": "O Si O O O O Si O O O Si O O O Si O O Si O Si O Si O O O Si O Si Si O Si Si O O O O Si O O O O O Si O O O O O Si Si Si Si O O O O O O O O Si O O Si Si Si O O Si O Si O Hf O O O Hf Hf Hf O O O Hf Hf O O O Hf Hf O O Hf O O O O Hf O O Hf Hf Hf O O O O O O Hf O Hf O O O O O Hf O Hf Hf O Hf O Hf O O O O O O Hf O Hf O O O O O Hf Hf O O O O Ra O Ra O O O O Gd Gd Gd Gd O O O Gd O O Gd O", "tags": "1010111101100101101110101000101111011100001000010010101001000001011011002222222111221221121211111221122211222111212121212121212122112212121112111111111111111111111", "positions_angstrom": [[7.536, 1.288, 13.908], [9.276, 6.598, 9.061], [1.284, 10.118, 10.447], [2.996, 5.014, 5.344], [7.201, 2.216, 11.439], [7.453, 6.272, 14.758], [9.759, 5.544, 11.668], [9.556, 7.929, 14.435], [1.563, 6.036, 7.075], [8.915, 6.411, 10.61], [0.188, 0.513, 11.315], [9.256, 2.443, 7.628], [2.486, 1.594, 9.068], [5.218, 9.739, 12.987], [8.118, 1.306, 7.517], [9.256, 0.654, 10.575], [5.474, 7.935, 11.055], [5.619, 5.34, 8.615], [3.483, 0.588, 11.516], [2.74, 0.303, 10.087], [6.733, 3.868, 13.579], [3.418, 9.474, 7.598], [5.078, 2.001, 13.054], [8.483, 7.932, 8.542], [8.824, 4.045, 15.145], [4.455, 5.193, 6.047], [5.246, 6.572, 5.684], [1.819, 4.564, 6.411], [6.269, 9.04, 11.912], [4.248, 5.209, 7.705], [4.199, 0.601, 12.997], [0.84, 3.392, 10.497], [0.705, 6.257, 12.109], [10.006, 4.077, 11.124], [0.328, 7.123, 9.007], [5.24, 6.074, 12.902], [7.957, 7.823, 14.255], [2.104, 4.266, 10.979], [0.644, 3.569, 8.916], [4.739, 2.2, 7.761], [10.146, 8.079, 6.633], [4.772, 8.794, 7.022], [7.962, 4.845, 14.1], [6.522, 4.073, 8.096], [7.016, 1.912, 6.483], [3.622, 9.763, 9.201], [6.17, 6.789, 8.143], [6.862, 10.152, 10.941], [5.922, 2.996, 7.005], [5.887, 7.631, 6.769], [7.672, 0.98, 10.484], [8.675, 8.676, 7.117], [0.894, 1.976, 11.242], [8.685, 10.321, 7.166], [0.096, 10.35, 12.759], [0.257, 4.085, 6.308], [2.465, 3.141, 6.932], [7.167, 8.6, 15.448], [2.119, 8.528, 7.451], [7.323, 1.287, 8.932], [10.026, 3.853, 7.762], [3.101, 0.407, 6.865], [5.366, 3.873, 5.745], [4.857, 6.47, 11.397], [0.922, 7.451, 7.514], [6.715, 2.259, 13.009], [3.207, 6.584, 11.402], [9.201, 5.213, 8.162], [2.225, 5.465, 12.057], [5.337, 5.427, 10.214], [3.167, 1.871, 7.613], [7.318, 8.254, 6.279], [9.643, 2.394, 23.126], [8.288, 9.398, 24.587], [3.038, 5.894, 24.597], [8.288, 5.894, 24.588], [9.656, 5.893, 23.12], [6.987, 4.142, 24.226], [9.656, 9.395, 23.118], [1.329, 3.944, 19.285], [4.439, 4.189, 18.89], [9.386, 0.553, 18.881], [1.741, 7.644, 24.227], [6.993, 7.645, 24.218], [6.666, 2.699, 20.087], [8.23, 0.658, 22.637], [5.838, 2.396, 24.655], [8.596, 4.03, 17.127], [5.456, 5.987, 19.02], [2.98, 4.137, 22.646], [6.986, 5.344, 17.694], [1.734, 0.646, 24.234], [9.155, 4.133, 19.148], [4.161, 9.352, 20.843], [9.136, 8.113, 18.779], [2.475, 8.204, 14.485], [8.016, 7.843, 20.487], [0.586, 2.394, 24.656], [5.509, 4.142, 22.842], [10.403, 2.351, 19.16], [3.049, 4.233, 20.464], [4.404, 5.895, 23.124], [0.26, 4.142, 22.844], [5.848, 5.9, 24.646], [1.718, 5.825, 20.827], [9.342, 2.445, 20.981], [2.992, 7.646, 22.642], [5.508, 0.648, 22.842], [4.392, 2.396, 23.133], [4.266, 2.253, 16.647], [2.936, 0.528, 20.552], [4.245, 5.878, 20.931], [5.849, 9.393, 24.648], [1.66, 9.347, 20.632], [5.519, 7.646, 22.83], [4.498, 9.321, 16.833], [6.987, 0.647, 24.225], [7.091, 2.701, 17.162], [4.403, 9.396, 23.126], [0.258, 9.49, 19.136], [3.03, 2.397, 24.615], [2.709, 7.588, 20.514], [8.231, 4.135, 22.638], [7.862, 4.128, 20.653], [0.597, 5.898, 24.651], [9.38, 9.328, 21.004], [3.037, 9.397, 24.598], [3.961, 0.606, 18.806], [0.26, 0.649, 22.843], [2.979, 0.658, 22.647], [5.441, 2.273, 18.208], [3.97, 7.464, 18.899], [1.735, 4.142, 24.233], [8.28, 2.396, 24.606], [1.148, 7.454, 19.048], [0.27, 7.645, 22.833], [6.461, 0.425, 18.457], [8.243, 7.647, 22.633], [5.244, 9.366, 18.914], [0.161, 5.71, 19.434], [6.875, 5.912, 20.45], [0.596, 9.392, 24.649], [1.35, 1.088, 19.534], [10.014, 2.6, 17.226], [1.918, 6.853, 16.577], [9.852, 5.807, 17.396], [8.451, 0.573, 16.088], [2.622, 4.952, 13.512], [1.226, 9.745, 17.397], [8.821, 5.452, 12.919], [7.404, 8.294, 12.812], [4.568, 4.668, 14.407], [4.675, 8.282, 14.951], [7.798, 0.669, 20.393], [3.044, 0.425, 16.598], [4.406, 6.271, 15.736], [6.687, 9.288, 20.538], [3.358, 0.396, 14.328], [8.035, 7.176, 17.125], [3.767, 2.394, 20.986], [9.396, 5.988, 20.955], [0.84, 8.421, 13.229], [6.509, 7.762, 18.533]]}, "structure_after_r2SCAN": {"cell_angstrom": [10.5, 10.5, 30.0], "elements": "O Si O O O O Si O O O Si O O O Si O O Si O Si O Si O O O Si O Si Si O Si Si O O O O Si O O O O O Si O O O O O Si Si Si Si O O O O O O O O Si O O Si Si Si O O Si O Si O Hf O O O Hf Hf Hf O O O Hf Hf O O O Hf Hf O O Hf O O O O Hf O O Hf Hf Hf O O O O O O Hf O Hf O O O O O Hf O Hf Hf O Hf O Hf O O O O O O Hf O Hf O O O O O Hf Hf O O O O Ra O Ra O O O O Gd Gd Gd Gd O O O Gd O O Gd O", "tags": "1010111101100101101110101000101111011100001000010010101001000001011011002222222111221221121211111221122211222111212121212121212122112212121112111111111111111111111", "positions_angstrom": [[7.486, 1.195, 13.892], [9.276, 6.598, 9.061], [1.229, 10.104, 10.356], [2.996, 5.014, 5.344], [7.145, 2.144, 11.433], [7.259, 6.2, 14.652], [9.679, 5.469, 11.645], [9.34, 7.86, 14.502], [1.563, 6.036, 7.075], [8.884, 6.391, 10.595], [0.146, 0.458, 11.274], [9.256, 2.443, 7.628], [2.486, 1.594, 9.068], [5.153, 9.664, 12.903], [8.118, 1.306, 7.517], [9.203, 0.574, 10.559], [5.385, 7.873, 10.995], [5.619, 5.34, 8.615], [3.397, 0.556, 11.511], [2.697, 0.284, 10.072], [6.649, 3.778, 13.543], [3.418, 9.474, 7.598], [5.019, 1.902, 13.033], [8.483, 7.932, 8.542], [8.712, 4.06, 15.142], [4.455, 5.193, 6.047], [5.246, 6.572, 5.684], [1.819, 4.564, 6.411], [6.2, 8.976, 11.833], [4.248, 5.209, 7.705], [4.141, 0.514, 12.97], [0.8, 3.347, 10.496], [0.621, 6.173, 12.082], [9.936, 4.014, 11.079], [0.328, 7.123, 9.007], [5.134, 6.025, 12.886], [7.754, 7.76, 14.202], [2.06, 4.198, 11.012], [0.644, 3.569, 8.916], [4.739, 2.2, 7.761], [10.146, 8.079, 6.633], [4.772, 8.794, 7.022], [7.843, 4.784, 14.053], [6.522, 4.073, 8.096], [7.016, 1.912, 6.483], [3.622, 9.763, 9.201], [6.17, 6.789, 8.143], [6.795, 10.083, 10.855], [5.922, 2.996, 7.005], [5.887, 7.631, 6.769], [7.626, 0.923, 10.479], [8.675, 8.676, 7.117], [0.834, 1.927, 11.213], [8.685, 10.321, 7.166], [0.083, 10.311, 12.719], [0.257, 4.085, 6.308], [2.465, 3.141, 6.932], [6.905, 8.527, 15.351], [2.119, 8.528, 7.451], [7.323, 1.287, 8.932], [10.026, 3.853, 7.762], [3.101, 0.407, 6.865], [5.366, 3.873, 5.745], [4.776, 6.418, 11.379], [0.922, 7.451, 7.514], [6.654, 2.164, 13.006], [3.126, 6.529, 11.358], [9.201, 5.213, 8.162], [2.157, 5.425, 12.06], [5.295, 5.383, 10.2], [3.167, 1.871, 7.613], [7.318, 8.254, 6.279], [9.378, 2.261, 23.038], [8.023, 9.264, 24.499], [2.772, 5.76, 24.509], [8.022, 5.76, 24.5], [9.39, 5.759, 23.032], [6.721, 4.008, 24.138], [9.39, 9.262, 23.03], [1.108, 3.78, 19.252], [4.216, 4.068, 18.817], [9.152, 0.438, 18.842], [1.476, 7.51, 24.139], [6.727, 7.511, 24.13], [6.427, 2.617, 19.971], [7.964, 0.524, 22.548], [5.573, 2.262, 24.567], [8.384, 3.896, 17.088], [5.215, 5.873, 18.919], [2.714, 4.003, 22.558], [6.778, 5.21, 17.639], [1.468, 0.512, 24.146], [8.933, 3.989, 19.094], [3.904, 9.23, 20.77], [8.839, 8.053, 18.714], [2.274, 8.126, 14.44], [7.77, 7.706, 20.42], [0.32, 2.261, 24.568], [5.243, 4.008, 22.754], [10.173, 2.208, 19.11], [2.838, 4.096, 20.382], [4.138, 5.761, 23.036], [-0.006, 4.008, 22.755], [5.582, 5.766, 24.558], [1.503, 5.677, 20.748], [9.094, 2.33, 20.92], [2.727, 7.513, 22.554], [5.242, 0.515, 22.754], [4.126, 2.262, 23.045], [4.03, 2.174, 16.595], [2.693, 0.403, 20.47], [4.009, 5.745, 20.858], [5.584, 9.259, 24.56], [1.427, 9.234, 20.551], [5.253, 7.512, 22.742], [4.192, 9.204, 16.822], [6.721, 0.513, 24.137], [6.876, 2.584, 17.078], [4.138, 9.262, 23.038], [0.002, 9.352, 19.081], [2.764, 2.264, 24.527], [2.446, 7.46, 20.441], [7.965, 4.002, 22.55], [7.627, 4.018, 20.574], [0.331, 5.764, 24.562], [9.122, 9.182, 20.943], [2.772, 9.264, 24.51], [3.723, 0.489, 18.743], [-0.006, 0.515, 22.755], [2.713, 0.524, 22.559], [5.237, 2.152, 18.12], [3.694, 7.319, 18.844], [1.469, 4.008, 24.145], [8.014, 2.262, 24.518], [0.851, 7.331, 19.053], [0.005, 7.511, 22.745], [6.197, 0.294, 18.382], [7.978, 7.513, 22.545], [4.977, 9.234, 18.832], [-0.06, 5.534, 19.389], [6.641, 5.791, 20.342], [0.33, 9.258, 24.561], [1.126, 0.951, 19.435], [9.807, 2.488, 17.192], [1.699, 6.772, 16.572], [9.644, 5.687, 17.407], [8.329, 0.391, 16.145], [2.534, 4.948, 13.528], [0.873, 9.601, 17.311], [8.73, 5.374, 12.881], [7.348, 8.219, 12.707], [4.472, 4.594, 14.453], [4.473, 8.237, 14.901], [7.523, 0.539, 20.312], [2.76, 0.334, 16.553], [4.285, 6.213, 15.764], [6.424, 9.11, 20.435], [3.319, 0.248, 14.305], [7.823, 7.063, 17.036], [3.537, 2.26, 20.918], [9.151, 5.843, 20.883], [0.605, 8.316, 13.238], [6.211, 7.63, 18.401]]}, "run_times": ["melt and quench of 2 cells with the learned potential PET-MAD, 64 runs (163 atoms): 2,218 to 5,334 s each on 4 vCPUs (AMD EPYC, Intel Xeon).", "r²SCAN relaxation in VASP, 128 runs (163 atoms): 1,166 to 4,806 s each on 16 vCPUs (AMD EPYC, Intel Xeon).", "HSE06 single point in VASP, 4 runs (163 atoms): 1,309 to 2,585 s each on 16 vCPUs (AMD EPYC, Intel Xeon)."]}